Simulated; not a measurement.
{"formula": "PtAuF6", "space_group": "P-1", "property": "Mössbauer parameters", "of": {"nucleus": "197Au"}, "method": {"name": "r²SCAN", "program": "dft", "known_error": "Those of linear gold(I) were 11 to 38% too small, and those of square-planar gold(III) up to 1.9 mm/s off, most of all where the measured one is near zero. These runs use the DFT code's usual PAW data, as the ground state did."}, "notes": ["The hyperfine field rests on the calculated magnetic order, leaves out its orbital and dipolar parts, which can be as large, and isn't given as a value. It has hardly been tested at this nucleus, and may be several times off.", "Spin–orbit coupling is left out, which can move the gradients at and beside Pt and Au. In our tests it moved some heavy elements' by next to nothing, and Bi's in Bi₂Se₃ by over half.", "The gradients are those of the magnetic state, whose order, uneven filling of the orbitals or slight distortion can give a site a gradient or an asymmetry that the structure's symmetry forbids.", "The line was fitted to shifts from −1.47 to +2.45 mm/s, so one outside that range may be further off.", "The remaining notes are on the crystal's structure and ground state.", "r²SCAN can choose the wrong magnetic order, or give one to a crystal that really has none."], "caution": "The crystal's structure or ground state is in some doubt; see the notes after the results.", "values": {"sites": {"Au1": {"isomer_shift_mm_per_s": null, "quadrupole_splitting_mm_per_s": -2.74, "Vzz_1e21_V_per_m2": -25.7, "asymmetry": 0.14, "Vzz_axis": "at 86° to its shortest bond (to F)", "contact_hyperfine_field_T": null}, "Au2": {"isomer_shift_mm_per_s": null, "quadrupole_splitting_mm_per_s": -2.76, "Vzz_1e21_V_per_m2": -26.0, "asymmetry": 0.15, "Vzz_axis": "at 83° to its shortest bond (to F)", "contact_hyperfine_field_T": null}}}, "structure": {"cell": {"a": 5.011, "b": 5.07, "c": 10.28, "alpha": 79.25, "beta": 79.75, "gamma": 61.1}, "sites": [["Pt", "2i", 0.163, 0.3064, 0.2494], ["Au", "1a", 0, 0, 0], ["Au", "1h", 0.5, 0.5, 0.5], ["F", "2i", 0.1183, 0.6509, 0.8711], ["F", "2i", 0.105, 0.9856, 0.358], ["F", "2i", 0.1724, 0.4081, 0.6345], ["F", "2i", 0.2374, 0.6353, 0.1404], ["F", "2i", 0.4581, 0.2441, 0.3679], ["F", "2i", 0.5139, 0.9655, 0.8637]], "relaxed_in": "r²SCAN", "starting_structure": "a guess, made by putting other elements into another crystal's structure, and relaxing or resizing it with learned potentials"}, "ground_state": {"method": "r²SCAN", "program": "dft", "energy_above_hull_meV_per_atom": 0, "magnetic_order": "ferromagnetic", "kind_of_order_is_decided_in_this_method": false}, "notes_on_the_results": {"notes": ["The parameters are for atoms at rest. Velocities are for the γ ray of 77.3 keV. The splitting has the sign of eQVzz, for the ground level's tabulated quadrupole moment Q of +547 mb (Stone, IAEA, INDC(NDS)-0833, 2021). A site's number counts its element's sites in the structure's order.", "At Au1 the isomer shift comes out as −6.40 mm/s.", "At Au1 the calculation gives a contact hyperfine field of −132.9 T, counted as positive along the crystal's net spin moment.", "At Au2 the isomer shift comes out as −6.34 mm/s.", "At Au2 the calculation gives a contact hyperfine field of −141.9 T, counted as positive along the crystal's net spin moment.", "By Löwdin's projections in the DFT code, Au1's d orbitals hold 9.23 electrons, and dxy + dx²−y² − (dxz + dyz)/2 − dz² is −0.58, with z along the axis of Vzz; Au2's d orbitals hold 9.23 electrons, and dxy + dx²−y² − (dxz + dyz)/2 − dz² is −0.59, with z along the axis of Vzz. These counts move charge from anions to cations, so they compare only between sites with like neighbours, and to about 0.03 electron. A positive imbalance makes Vzz more positive, but uneven p orbitals, which aren't counted, often outweigh it.", "The isomer shift is against a source in Pt, from the density at the nucleus by a straight line that is fitted to the measured shifts of 12 sites. It misses those by nearly a fifth of their range, so the shift isn't given as a value.", "The remaining notes are on the crystal's structure and ground state.", "The magnetic order is undecided, since the lowest states are too close to rank with confidence.", "The gap depends on the order: in r²SCAN and on the same k-points, another state, with opposed spins and no net moment, has a gap that is 0.06 eV wider.", "Without a U, the gap in r²SCAN of a compound with moments on an open d shell can be several times too narrow."]}, "run_times": {"this_property": ["r²SCAN single point with electric field gradients (16 atoms, 192 k-points, spin-polarised): 34 s on 16 vCPUs (Intel Xeon).", "r²SCAN single point (16 atoms, 192 k-points, spin-polarised): 56 s on 16 vCPUs (AMD EPYC).", "Together these used 24 vCPU-minutes."]}}